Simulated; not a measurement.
{"formula": "Sr3NiPtO6", "space_group": "R-3c", "property": "surface energy and band edges", "of": {"face": "(0 1 -1 2)", "terminations": ["O, with Sr at 1.13 Å beneath it as cut", "O, with SrNi at 1.14 Å beneath it as cut"]}, "method": {"name": "r²SCAN+U (U = 2.4 eV on Ni) on a slab, with HSE06 for the band edges that are marked so", "program": "dft", "known_error": "Magnets with a gap are untested, and on ten faces of other crystals ionisation energies were on average 0.8 eV too low in r²SCAN and 0.4 eV off in HSE06, and up to 1.7 and 1.1 too low. No slab in those tests had a U."}, "notes": ["The slab was started in the crystal's magnetic order, and no other was tried at the face.", "The band edges are the crystal's own, and leave out the face's states in the gap, which either side may hold.", "The moments are sizes, for each element's outermost atoms, however deep those lie. Each is within a sphere whose radius is about 0.4 of its atom's shortest bond, so a change in that bond at the face changes the value by that alone.", "The cut isn't flat, but goes round some atoms.", "The cut breaks 18.7 Sr–O (2.48 to 2.75 Å), 6.2 Ni–O (2.18 Å) and 3.1 Pt–O (2.02 Å) bonds per nm², for the two new faces together.", "The slab's two sides differ, so its energy and stress are their means, and any pair of numbers is in the order of the terminations.", "With a U, the d or f electrons at a face may have several states, and no other was sought.", "The slab is bare and stoichiometric. A learned potential (PET-OMat) chose its cut and starting positions, from which r²SCAN+U relaxed it, with its middle held. A reconstruction may have been missed.", "The remaining notes are on the crystal's structure and ground state.", "In our tests on oxides of divalent Mn or Ni, the gap in r²SCAN with a U was mostly too narrow, by up to 1.8 eV.", "With spin–orbit coupling a gap in r²SCAN+U is usually too narrow, so it needn't be nearer the real one than the gap without.", "r²SCAN+U can choose the wrong magnetic order, or give one to a crystal that really has none."], "caution": "The crystal's structure or ground state is in some doubt; see the notes after the results.", "structure": {"cell": {"a": 9.589, "c": 11.201}, "sites": [["Sr", "18e", 0.3649, 0, 0.25], ["Ni", "6a", 0, 0, 0.25], ["Pt", "6b", 0, 0, 0], ["O", "36f", 0.0257, 0.1744, 0.3852]], "relaxed_in": "r²SCAN+U (U = 2.4 eV on Ni)", "starting_structure": "a calculated one from the Materials Project", "slab": {"atoms": 110, "thickness_A": 23.2, "surface_cell": {"a": 6.68, "b": 9.59, "gamma": 90.0}}}, "values": {"mean_surface_energy_J_per_m2": 1.21, "ionisation_energy_eV": [4.9, 4.9], "electron_affinity_eV": [2.06, 2.06], "ionisation_energy_hse06_eV": [5.74, 5.67], "electron_affinity_hse06_eV": [1.55, 1.48], "empty_surface_states_below_conduction_bottom_eV": 1.76, "mean_tensile_surface_stress_averaged_over_directions_N_per_m": 0.7, "outer_atoms_move_out_from_slab_middle_A": [{"O": -0.09}, {"O": -0.43}], "moment_within_spheres_of_topmost_atoms_μB": [{"Ni": 1.67}, {"Ni": 1.53}], "their_moment_within_spheres_in_the_crystal_μB": [{"Ni": 1.7}, {"Ni": 1.7}]}, "ground_state": {"method": "r²SCAN+U", "program": "dft", "energy_above_hull_meV_per_atom": 0, "magnetic_order": "ferromagnetic", "kind_of_order_is_decided_in_this_method": false}, "notes_on_the_results": {"notes": ["The values leave out spin–orbit coupling, which takes the crystal's gap from 2.84 to 2.72 eV, and can move both band edges.", "The remaining notes are on the crystal's structure and ground state.", "The magnetic order is undecided, since the lowest states are too close to rank with confidence.", "The gap depends on the order: in r²SCAN+U and on the same k-points, another state, with opposed spins and no net moment, has a gap that is 0.13 eV wider."]}, "run_times": {"this_property": ["The learned potential PET-OMat, first guess at the structure, which DFT may not use (22 atoms): 11 s on 4 vCPUs (AMD EPYC).", "The learned potential PET-OMat, screening and relaxations of candidate slabs, 4 runs: from 96 s (at most 96 atoms, 1 face) to 5.8 min (at most 96 atoms, 10 faces) on 16 vCPUs (AMD EPYC), summing to 12 min.", "r²SCAN+U relaxation in a fixed cell, 6 runs (spin-polarised, cell with vacuum): from 71 s (66 atoms, 6 k-points, 5 steps) to 12 min (110 atoms, 12 k-points, 8 steps) on 16 vCPUs (AMD EPYC), summing to 26 min.", "r²SCAN+U single point, 13 runs (spin-polarised): from 24 s (22 atoms, 120 k-points) to 6.5 min (110 atoms, 15 k-points, cell with vacuum) on 16 vCPUs (AMD EPYC), summing to 32 min.", "r²SCAN+U single point, 3 runs (22 atoms, spin-polarised): from 29 s (36 k-points) to 42 s (54 k-points) on 4 vCPUs (AMD EPYC), summing to 1.8 min.", "r²SCAN+U single point with band energies, 3 runs (spin-polarised, cell with vacuum): from 6.6 min (110 atoms, 9 k-points, bands at 17 k-points) to 9.5 min (110 atoms, 15 k-points, bands at 14 k-points) on 16 vCPUs (AMD EPYC), summing to 23 min.", "r²SCAN+U single point with band energies (22 atoms, 3×3×3 k-mesh, bands at 1 k-point, spin-polarised): 21 s on 4 vCPUs (AMD EPYC).", "HSE06 single point with band energies (22 atoms, 3×3×3 k-mesh, bands at 3 k-points, spin-polarised): 73 s on 16 vCPUs (AMD EPYC).", "HSE06 single point, unfinished (66 atoms, 4 k-points, spin-polarised, cell with vacuum): 5.0 h on 16 vCPUs (AMD EPYC).", "HSE06 single point (44 atoms, 9 k-points, spin-polarised, cell with vacuum): 53 min on 16 vCPUs (AMD EPYC).", "HSE06 single point (66 atoms, 6 k-points, spin-polarised, cell with vacuum): 77 min on 32 vCPUs (AMD EPYC).", "Together these used 161 vCPU-hours.", "These runs were for 3 cuts of its faces together."]}}